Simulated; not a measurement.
{"formula": "ScIr2Sn2", "space_group": "Pmmn", "property": "relaxed structure and formation energy", "method": {"name": "r²SCAN", "program": "our DFT code", "known_error": "On alloys and other crystals with few anions or none in our tests, it missed measured formation enthalpies by 0.05 eV per atom and volumes by 1.5% on average. Its competing phases and elements may have used any of our builds. Put on one zero, their energies agreed within 0.13 meV per atom in nine of ten, but about one magnetic run in fifty ended in another state."}, "notes": ["A learned potential took the relaxation's first steps, and DFT finished it. No distortion of lower symmetry was looked for, except any that an order of spins or orbitals brings, so the crystal may be unstable against one.", "The values with spin–orbit coupling rest on a further run, with no atom moved. All the others leave it out. In our tests on six compounds, our DFT code and VASP differed by 0.01 eV per atom on average in the coupling's effect on the formation energy.", "The hull is built from a list of measured and predicted phases of these elements, in the same method. Most of those were relaxed by a learned potential and then loosely by DFT, which in a few left the potential's cell as it was.", "In our tests the cohesive energies of 22 transition metals missed by 0.4 eV per atom on average, and a compound carries its elements' errors in proportion.", "The states at the Fermi level are averaged over about 0.1 eV.", "A label such as Ir1 counts that element's sites, in the structure's order.", "The formation energy is relative to hcp Sc (ferromagnetic in r²SCAN, unlike the real metal; the moments lower that metal by about 40 meV per Sc atom), fcc Ir and grey Sn.", "Our list of phases has no other structure of this formula, so none was compared.", "r²SCAN puts grey tin, the reference for Sn, about 0.1 eV per atom too far below white tin, the metal (against the real difference in Mehl et al., arXiv:2010.07168). So a metal's formation energy can be about 0.1 eV too high for each Sn atom, as our fit to measured intermetallics also finds, with a wide scatter. That changes its energy above the hull only where elemental Sn is a competing phase."], "values": {"formation_energy_eV_per_atom": -0.655, "energy_above_hull_meV_per_atom": 24, "cohesive_energy_eV_per_atom": 5.61, "band_gap_eV": 0.0, "states_at_fermi_level_per_eV_per_atom": 0.27, "unenhanced_sommerfeld_coefficient_mJ_per_K2_per_mol_of_atoms": 0.64, "density_g_per_cm3": 11.47, "volume_Å3_per_atom": 19.31, "magnetic_order": "none", "formation_energy_with_spin_orbit_eV_per_atom": -0.634, "band_gap_with_spin_orbit_eV": 0.0, "states_at_fermi_level_with_spin_orbit_per_eV_per_atom": 0.28, "dimensions_of_bonding": 3, "is_polar": false, "nearest_neighbours_Å": {"Ir–Sn": 2.7, "Sc–Ir": 2.74}, "neighbours": {"Sc": "6 Ir (2 at 2.74, 2 at 2.76 and 2 at 2.86 Å) and 5 Sn at 3.13 Å", "Ir1": "6 Sn (2 at 2.70, 2 at 2.74 and 2 at 2.76 Å) and 2 Sc at 2.74 Å", "Ir2": "4 Sc (2 at 2.76 and 2 at 2.86 Å), 4 Sn (2 at 2.79 and 2 at 2.80 Å) and 4 Ir at 3.13 Å", "Sn1": "4 Ir (2 at 2.74 and 2 at 2.76 Å), 5 Sn (4 at 3.13 and 1 at 3.30 Å) and 1 Sc at 3.13 Å", "Sn2": "6 Ir (2 at 2.70, 2 at 2.79 and 2 at 2.80 Å), 4 Sc at 3.13 Å and 1 Sn at 3.30 Å"}, "lowest_mixture_of_other_formulas": [{"formula": "Sc2Ir3Sn2", "space_group": "R3m", "share_of_atoms": 0.7, "formation_energy_eV_per_atom": -0.841, "structure_is_by_analogy": true}, {"formula": "IrSn2", "space_group": "Fm-3m", "share_of_atoms": 0.3, "formation_energy_eV_per_atom": -0.298, "structure_is_from": "the Materials Project"}], "energy_above_that_mixture_meV_per_atom": 24}, "structure": {"origin_choice": 2, "cell": {"a": 4.353, "b": 4.493, "c": 9.871}, "sites": [["Sc", "2a", 0.25, 0.25, 0.1755], ["Ir", "2b", 0.25, 0.75, 0.3348], ["Ir", "2b", 0.25, 0.75, 0.9969], ["Sn", "2a", 0.25, 0.25, 0.4929], ["Sn", "2a", 0.25, 0.25, 0.827]], "relaxed_in": "r²SCAN", "before_relaxation": {"source": "a calculated one from the Alexandria database", "space_group": "Pmmn", "origin_choice": 2, "cell": {"a": 4.383, "b": 4.528, "c": 9.941}, "sites": [["Sc", "2a", 0.25, 0.25, 0.1757], ["Ir", "2b", 0.25, 0.75, 0.3339], ["Ir", "2b", 0.25, 0.75, 0.9965], ["Sn", "2a", 0.25, 0.25, 0.4922], ["Sn", "2a", 0.25, 0.25, 0.8269]]}}, "notes_on_the_results": {"notes": ["The relaxed crystal is itself among the listed phases, one from Alexandria.", "No lower state came from starting with parallel spins."]}, "run_times": {"relaxation_and_ground_state": ["The learned potential PET-MAD, first guess at the structure, which DFT may not use (10 atoms): 21 s on 4 vCPUs (Intel Xeon).", "Our DFT code, r²SCAN single point, 5 runs (10 atoms): from 10 s (168 k-points, light settings) to 22 s (486 k-points) on 4 vCPUs (AMD EPYC), summing to 76 s.", "Our DFT code, r²SCAN relaxation (10 atoms, 196 k-points, 5 steps): 11 s on 16 vCPUs (AMD EPYC).", "Our DFT code, r²SCAN single point with band energies (10 atoms, 252 k-points, bands at 228 k-points): 10 s on 16 vCPUs (AMD EPYC).", "Our DFT code, r²SCAN single point with density of states (10 atoms, 147 k-points, 1,176-point k-mesh for the density of states): 14 s on 16 vCPUs (AMD EPYC).", "Our DFT code, r²SCAN+SOC single point with density of states (10 atoms, 147 k-points, 1,176-point k-mesh for the density of states): 39 s on 16 vCPUs (AMD EPYC).", "Together these used 26 vCPU-minutes."]}}